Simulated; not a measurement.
{"formula": "NbCoIrZn", "space_group": "F-43m", "property": "orbital make-up of the electronic states", "method": {"name": "r²SCAN, with Löwdin's projections of the states", "program": "our DFT code", "known_error": "In our tests on 61 crystals, our DFT code and VASP agreed within 0.05 eV on a centre and 1 point on a share nine times in ten, but another choice of orbitals often changes a share by 10 to 60% of itself, and typically moves a centre by 0.1 eV, or by 0.3 for an early metal's d and 0.7 for a metal's p."}, "notes": ["Our DFT code projects the states on free atoms' orbitals, made orthogonal by Löwdin's method, and our own script averages over energy, so counts and shares are approximate.", "A shell's centre is the mean energy of the middle 80% of its filled states, over all its element's atoms, and its marks are the means around their 10% and 90% points. Its count includes its share of the bonds, so a formally empty shell has one too.", "In our tests against measurement (in arXiv:1505.05245 and arXiv:2007.11150), r²SCAN put the d states of Zn and Cd 1.6 to 3.2 eV too high.", "Energies are from the Fermi level, and states are counted down to −12 eV, or −17 for Nb 4d and Zn 3d. A shell may have gaps between its marks, so its centre is a mean and needn't be a level. Weight in a distant band can pull a mark far out, and the centre too.", "Densities of states are of both spins, and are converged to about 5%, except beside narrow peaks and in dips. Those at the Fermi level are averaged over about 0.1 eV, so beside a steep edge they take in its tail.", "The rest of the states lies in shells that aren't named, such as most elements' outer s, or in no orbital, as between the atoms. Most metals' empty p shells aren't projected on, so their neighbours' counts and shares take in part of that weight.", "These states are calculated without spin–orbit coupling, which would split Ir 5d.", "The remaining notes are on the crystal's structure and ground state.", "r²SCAN can give a metal moments that are too large, or that the real one lacks, and can choose the wrong order."], "caution": "The crystal's structure or ground state is in some doubt; see the notes after the results.", "structure": {"cell": {"a": 6.098}, "sites": [["Nb", "4a", 0, 0, 0], ["Co", "4c", 0.25, 0.25, 0.25], ["Ir", "4d", 0.75, 0.75, 0.75], ["Zn", "4b", 0.5, 0.5, 0.5]], "relaxed_in": "r²SCAN", "starting_structure": "a calculated one from the Alexandria database"}, "values": {"filled_shells": {"Nb 4d": {"electrons_per_atom": 4.4, "centre_eV": -3.27, "lower_mark_eV": -6.0, "upper_mark_eV": -0.9}, "Co 3d": {"electrons_per_atom": 7.8, "centre_eV": -2.36, "lower_mark_eV": -4.2, "upper_mark_eV": -1.0}, "Ir 5d": {"electrons_per_atom": 8.1, "centre_eV": -3.44, "lower_mark_eV": -5.7, "upper_mark_eV": -1.5}, "Zn 3d": {"electrons_per_atom": 9.9, "centre_eV": -7.31, "lower_mark_eV": -7.5, "upper_mark_eV": -6.5}}, "states_at_the_fermi_level_per_eV_per_atom": 0.33, "mean_states_per_eV_per_atom_in_ranges_from_the_fermi_level": {"−1.5 to 0 eV": 0.71, "−0.3 to 0 eV": 0.28, "0 to 0.3 eV": 0.45, "0 to 1.5 eV": 0.57}, "shares_at_the_fermi_level_percent": {"Nb 4d": 37, "Co 3d": 24, "Ir 5d": 18, "Zn 3d": 1, "the rest": 21}, "states_at_the_fermi_level_per_eV_per_atom_of_its_element": {"Nb 4d": 0.49, "Co 3d": 0.31, "Ir 5d": 0.24, "Zn 3d": 0.009}}, "ground_state": {"method": "r²SCAN", "program": "our DFT code", "energy_above_hull_meV_per_atom": 0, "magnetic_order": "antiferromagnetic"}, "notes_on_the_results": {"notes": ["Within 1.5 eV of the Fermi level the density of states, per eV and atom and averaged over about 0.1 eV, is highest (1.49) at +1.25 eV. Within 1.5 eV of the Fermi level it is lowest (0.026) at +0.75 eV.", "The remaining notes are on the crystal's structure and ground state.", "The crystal's relaxation moved far from the starting structure.", "The crystal's relaxation began in space group I-4m2 with 4 atoms in the primitive cell, and ended within 0.03 Å of the higher symmetry of space group F-43m."]}, "run_times": {"this_property": ["Our DFT code, r²SCAN single point with density of states (8 atoms, 384 k-points, 2,475-point k-mesh for the density of states, spin-polarised): 53 s on 16 vCPUs (AMD EPYC)."]}}